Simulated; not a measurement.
{"formula": "Ti6CuGa", "space_group": "P4/mmm", "property": "relaxed structure and formation energy", "method": {"name": "r²SCAN", "program": "dft", "known_error": "On alloys and other crystals with few anions or none in our tests, it missed measured formation enthalpies by 0.05 eV per atom and volumes by 1.5% on average. Its competing phases and elements may have used any of our builds. Put on one zero, their energies agreed within 0.13 meV per atom in nine of ten, but about one magnetic run in fifty ended in another state."}, "notes": ["A learned potential took the relaxation's first steps, and DFT finished it. No distortion of lower symmetry was looked for, except any that an order of spins or orbitals brings, so the crystal may be unstable against one.", "The hull is built from a list of measured and predicted phases of these elements, in the same method. Most of those were relaxed by a learned potential and then loosely by DFT, which in a few left the potential's cell as it was.", "In our tests the cohesive energies of 22 transition metals missed by 0.4 eV per atom on average, and a compound carries its elements' errors in proportion.", "The states at the Fermi level are averaged over about 0.1 eV.", "A label such as Ti1 counts that element's sites, in the structure's order.", "The formation energy is relative to ω-Ti (lower in r²SCAN than its usual form), fcc Cu and α-Ga.", "Our list of phases has no other structure of this formula, so none was compared.", "r²SCAN can give a metal moments that are too large, or that the real one lacks, and can choose the wrong order."], "caution": "Some of these results are doubtful; see the notes after them.", "structure": {"cell": {"a": 3.992, "c": 7.977}, "sites": [["Ti", "1a", 0, 0, 0], ["Ti", "1b", 0, 0, 0.5], ["Ti", "4i", 0, 0.5, 0.2471], ["Cu", "1c", 0.5, 0.5, 0], ["Ga", "1d", 0.5, 0.5, 0.5]], "relaxed_in": "r²SCAN", "before_relaxation": {"source": "a calculated one from the Alexandria database", "space_group": "P4/mmm", "cell": {"a": 4.003, "c": 7.975}, "sites": [["Ti", "1a", 0, 0, 0], ["Ti", "1b", 0, 0, 0.5], ["Ti", "4i", 0, 0.5, 0.2478], ["Cu", "1c", 0.5, 0.5, 0], ["Ga", "1d", 0.5, 0.5, 0.5]]}}, "values": {"formation_energy_eV_per_atom": -0.164, "energy_above_hull_meV_per_atom": 53, "cohesive_energy_eV_per_atom": 4.52, "band_gap_eV": 0.0, "states_at_fermi_level_per_eV_per_atom": 0.89, "unenhanced_sommerfeld_coefficient_mJ_per_K2_per_mol_of_atoms": 2.11, "density_g_per_cm3": 5.49, "volume_Å3_per_atom": 15.89, "magnetic_order": "antiferromagnetic", "kind_of_order_is_decided_in_this_method": true, "net_moment_μB_per_formula_unit": 0.0, "dimensions_of_bonding": 3, "is_polar": false, "nearest_neighbours_Å": {"Ti–Cu": 2.81, "Ti–Ti": 2.81, "Ti–Ga": 2.82}, "neighbours": {"Ti1": "8 Ti at 2.81 Å and 4 Cu at 2.82 Å [cuboctahedron]", "Ti2": "4 Ga at 2.82 Å and 8 Ti at 2.84 Å [cuboctahedron]", "Ti3": "8 Ti (2 at 2.81, 4 at 2.82 and 2 at 2.84 Å), 2 Cu at 2.81 Å and 2 Ga at 2.84 Å [cuboctahedron]", "Cu": "12 Ti (8 at 2.81 and 4 at 2.82 Å) [cuboctahedron]", "Ga": "12 Ti (4 at 2.82 and 8 at 2.84 Å) [cuboctahedron]"}, "shortest_distances_of_other_pairs_Å": {"Cu–Ga": 3.99, "Cu–Cu": 3.99, "Ga–Ga": 3.99}, "lowest_mixture_of_other_formulas": [{"formula": "Ti3Ga", "space_group": "P6_3/mmc", "share_of_atoms": 0.5, "formation_energy_eV_per_atom": -0.346, "structure_is_from": "the Materials Project"}, {"formula": "Ti2Cu", "space_group": "I4/mmm", "share_of_atoms": 0.375, "formation_energy_eV_per_atom": -0.117, "structure_is_from": "the Materials Project"}, {"formula": "Ti", "share_of_atoms": 0.125}], "energy_above_that_mixture_meV_per_atom": 53}, "notes_on_the_results": {"notes": ["In its magnetic order, a distortion strains the crystal by up to 0.4%, which is averaged out in the structure that is given."]}, "run_times": {"relaxation_and_ground_state": ["The learned potential PET-MAD, first guess at the structure, which DFT may not use (8 atoms): 9 s on 4 vCPUs (Intel Xeon).", "r²SCAN single point, 9 runs (8 atoms): from 7 s (384 k-points, light settings) to 49 s (810 k-points, spin-polarised) on 4 vCPUs (AMD EPYC), summing to 3.5 min.", "r²SCAN single point, 7 runs (16 atoms, spin-polarised): from 11 s (192 k-points, light settings) to 32 s (350 k-points) on 16 vCPUs (AMD EPYC), summing to 2.0 min.", "r²SCAN relaxation, 5 runs (spin-polarised): from 12 s (8 atoms, 294 k-points, 4 steps) to 79 s (16 atoms, 160 k-points, 6 steps) on 16 vCPUs (AMD EPYC), summing to 2.1 min.", "r²SCAN single point with band energies (16 atoms, 350 k-points, bands at 174 k-points, spin-polarised): 50 s on 16 vCPUs (AMD EPYC).", "Together these used 94 vCPU-minutes."]}}